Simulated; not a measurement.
{"formula": "Li4Cd", "space_group": "C2/m", "property": "electric field gradients and quadrupole couplings", "method": {"name": "r²SCAN", "program": "dft", "known_error": "In our tests on 74 crystals, 83 quadrupole couplings of various elements lay typically 10% from the measured ones, and within 25% four times in five, though small ones can be far off."}, "notes": ["The gradients are for atoms at rest. Vzz is the tensor's principal value of largest size. A coupling is the size of eQVzz/h, for the isotope's tabulated quadrupole moment Q (Stone, IAEA, INDC(NDS)-0833, 2021). A site's number counts its element's sites in the structure's order.", "The remaining notes are on the crystal's structure and ground state.", "The crystal's structure is within 0.1 Å of space group I4/m."], "caution": "Some of these results are doubtful; see the notes after them.", "structure": {"cell": {"a": 9.349, "b": 4.262, "c": 6.608, "beta": 134.71}, "sites": [["Li", "4i", 0.2072, 0, 0.6041], ["Li", "4i", 0.3966, 0, 0.1892], ["Cd", "2a", 0, 0, 0]], "relaxed_in": "r²SCAN", "starting_structure": "a calculated one from the Alexandria database"}, "values": {"sites": {"Li1": {"Vzz_1e21_V_per_m2": 0.05, "asymmetry": 0.63, "Vzz_axis": "at 24° to its shortest bond (to Li)", "isotope": "7Li", "quadrupole_coupling_size_MHz": 0.045, "highest_NQR_line_MHz": 0.024}, "Li2": {"Vzz_1e21_V_per_m2": 0.05, "asymmetry": 0.6, "Vzz_axis": "at 23° to its shortest bond (to Li)", "isotope": "7Li", "quadrupole_coupling_size_MHz": 0.044, "highest_NQR_line_MHz": 0.023}, "Cd": {"Vzz_1e21_V_per_m2": 1.86, "asymmetry": 0.07}}}, "ground_state": {"method": "r²SCAN", "program": "dft", "energy_above_hull_meV_per_atom": 0, "magnetic_order": "none"}, "notes_on_the_results": {"notes": ["At Cd, a coarser mesh of k-points may change the gradient by up to a quarter, or by 0.04 × 10²¹ V/m² where it is small."]}, "run_times": {"this_property": ["r²SCAN single point with electric field gradients, 2 runs (5 atoms): 9 s (2,048 k-points) and 26 s (4,840 k-points) on 16 vCPUs (Intel Xeon)."]}}